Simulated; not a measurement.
{"material": "amorphous Ge₂₅In₁₈Te₅₇", "family": "selector and phase-change alloys", "design": {"base": "Te", "second": "Ge", "second_percent": 25, "third": "In", "third_percent": 18, "fourth": null, "fourth_percent": 0}, "nominal_atomic_percent": {"Ge": 25.0, "In": 18.0, "Te": 57.0}, "method": "One cell of this glass, which learned potentials quenched from the melt and DFT then relaxed. One cell's values scatter about the glass's. The melts were cooled under a load, which was chosen to bring six trial glasses near their measured densities. So fast a quench leaves more disorder than a real glass has, and the composition may really crystallise or unmix. VASP then calculated the cells in r²SCAN+rVV10 at one k-point, without spin. A cell counts as relaxed if no force is over 0.15 eV/Å. A learned potential proposes how the ions follow a strain or a field, and directions in which it slides are pinned. That can leave one cell's modulus a fifth too high. The moduli are Voigt's averages, an upper bound. Neighbours are counted within 0.4 Å of the sum of their covalent radii but not across four-membered rings, and their means are over the atoms. The mean bond length averages each kind of bond's median. The formation energy is from the elements' crystals and molecules, whose runs had their own cutoff and k-meshes, with no correction. The electrons' responses are plain r²SCAN's. The spectrum is of independent electrons on a finer mesh, with the empty bands raised by HSE06's shift. Tauc's line is fitted where α is 100,000 to 400,000 per cm. The index is at 1550 nm, from that spectrum alone. The index leaves out the defects' absorption, below the Tauc gap or under 0.25 eV in r²SCAN. A nearly gapless cell's index can be a fifth from the others'.", "check_against_measurements": {"summary": "Against measurements on chalcogenide films and glasses, this method's mean error, and its root-mean-square error in a change, were: density 3% low and 4% (32 cases, and 1 with no value); Young's modulus 14% low and 20% (32 cases); index 7% high and 11% (18 cases); dielectric constant κ 4% high and 24% (8 cases, and 2 with no value); Tauc gap 22% low and 29% (27 cases). Over amorphous materials of all sorts, they were 1% high and 2% for 50 bond lengths, and 1% high and 13% for 53 coordination numbers. Between like materials the Tauc gap did no better than predicting no change. There were too few cases to judge dielectric constant κ. No formation energy or thermal conductivity was compared.", "properties": {"density": {"bar": "met", "least_change_taken_as_resolved": "10%"}, "Young's modulus": {"bar": "missed, with an error in a change of 20%, against a bar of 13% and 44% for predicting no change", "least_change_taken_as_resolved": "22%"}, "refractive index": {"bar": "missed, with an error in a change of 11%, against a bar of 3.5% and 22% for predicting no change", "least_change_taken_as_resolved": "13%"}, "mean bond length": {"bar": "missed, with an error in a change of 2.7% among films, against a bar of 2% and 22% for predicting no change", "least_change_taken_as_resolved": "4%"}, "mean coordination number": {"bar": "missed, with an error in a change of 13% (15% among films), against a bar of 10% and 69% for predicting no change", "least_change_taken_as_resolved": "17%"}}, "failed": {"Tauc gap, between like materials": "an error in a change of 29%, against a bar of 9% and 24% for predicting no change"}}, "atoms_in_the_cell": {"Ge": 25, "In": 18, "Te": 57}, "density_g_per_cm3": 5.637, "youngs_modulus_gpa": 26.535, "mean_coordination": 3.14, "mean_bond_length_angstrom": 2.785, "formation_energy_ev_per_atom": -0.118, "bulk_modulus_gpa": 19.747, "shear_modulus_gpa": 10.397, "failures": [], "structure_from_the_learned_potential": {"cubic_cell_side_angstrom": 14.755, "positions_angstrom": {"Ge": [[10.328, 6.005, 6.201], [9.32, 10.945, 12.713], [3.171, 7.995, 6.555], [12.08, 9.599, 3.138], [2.654, 2.235, 5.282], [8.694, 11.745, 10.238], [1.278, 8.054, 2.532], [11.303, 13.263, 14.729], [9.705, 2.551, 14.358], [3.662, 0.425, 1.253], [2.203, 14.626, 8.329], [6.324, 11.974, 0.44], [10.259, 5.051, 14.671], [5.366, 14.706, 12.213], [13.6, 12.991, 2.903], [10.448, 0.907, 10.311], [5.114, 12.741, 10.697], [1.054, 0.297, 4.807], [8.999, 9.256, 14.595], [6.716, 4.443, 5.009], [1.007, 5.19, 5.226], [5.62, 7.608, 10.558], [3.524, 6.119, 4.935], [4.775, 11.088, 7.3], [3.436, 4.771, 2.797]], "In": [[1.875, 1.04, 12.295], [9.525, 2.865, 3.738], [12.81, 1.586, 1.601], [9.952, 10.108, 6.265], [13.321, 9.162, 14.236], [8.863, 2.747, 7.68], [4.658, 13.426, 4.362], [6.439, 4.25, 0.978], [7.743, 3.932, 11.41], [14.582, 8.85, 6.036], [5.808, 8.114, 1.572], [11.997, 4.701, 9.94], [11.939, 8.954, 9.625], [0.777, 8.716, 10.754], [3.664, 9.647, 13.288], [0.36, 12.482, 10.969], [14.699, 4.599, 13.798], [2.349, 4.403, 9.32]], "Te": [[4.365, 0.329, 6.647], [8.454, 13.153, 13.829], [11.379, 1.283, 12.71], [12.636, 10.854, 5.695], [8.548, 12.455, 5.7], [3.968, 1.517, 10.47], [11.598, 2.341, 8.361], [1.005, 10.712, 12.994], [3.144, 7.307, 11.698], [6.182, 14.224, 2.057], [9.965, 5.595, 11.601], [11.039, 12.092, 2.455], [11.986, 11.412, 12.863], [0.725, 7.191, 14.677], [7.874, 1.387, 10.008], [2.833, 12.174, 9.441], [9.976, 0.914, 1.702], [5.178, 2.842, 3.118], [14.468, 3.999, 11.061], [1.09, 3.699, 2.985], [14.376, 0.318, 10.815], [3.706, 9.955, 1.282], [2.189, 13.447, 2.911], [10.787, 13.934, 6.778], [12.334, 6.667, 7.828], [11.084, 7.98, 0.788], [5.947, 10.56, 11.895], [9.613, 7.916, 4.578], [13.221, 0.784, 4.27], [14.512, 10.262, 1.961], [5.411, 8.452, 7.909], [1.154, 7.153, 8.044], [13.075, 7.552, 11.745], [7.873, 10.273, 2.006], [5.933, 10.973, 4.828], [11.025, 13.169, 9.431], [7.75, 1.559, 5.455], [9.259, 9.416, 8.985], [0.61, 3.13, 6.948], [11.664, 4.007, 5.131], [4.506, 4.409, 6.619], [8.75, 5.155, 2.273], [7.122, 2.369, 13.756], [6.68, 12.734, 8.561], [4.124, 5.789, 0.485], [1.907, 2.757, 14.434], [13.926, 6.879, 4.121], [14.154, 10.626, 9.008], [14.032, 14.148, 0.4], [5.949, 7.19, 4.256], [12.665, 4.351, 1.036], [0.398, 13.397, 6.664], [7.259, 7.397, 13.948], [8.21, 5.478, 7.629], [5.61, 4.914, 10.009], [2.273, 10.16, 5.424], [3.316, 13.67, 13.705]]}}, "structure_relaxed_by_dft": {"cubic_cell_side_angstrom": 14.867, "positions_angstrom": {"Ge": [[10.374, 6.071, 6.388], [9.33, 11.015, 12.851], [3.228, 8.047, 6.557], [12.173, 9.82, 3.232], [2.673, 2.43, 5.269], [8.817, 11.95, 10.356], [1.294, 8.071, 2.552], [11.396, 13.484, 14.818], [9.823, 2.61, 14.443], [3.634, 0.448, 1.315], [2.655, 14.351, 8.293], [6.315, 12.063, 0.46], [10.415, 5.114, 14.728], [5.132, 0.097, 12.038], [13.721, 13.134, 2.934], [10.586, 0.912, 10.399], [5.183, 12.765, 10.764], [1.125, 0.42, 4.832], [9.122, 9.337, 14.775], [6.724, 4.459, 5.02], [1.021, 5.368, 5.15], [5.624, 7.567, 10.694], [3.649, 6.231, 4.896], [4.788, 11.078, 7.303], [3.507, 4.841, 2.766]], "In": [[1.613, 0.86, 12.512], [9.585, 2.956, 3.725], [12.93, 1.583, 1.645], [10.1, 10.223, 6.388], [13.381, 9.308, 14.459], [8.935, 2.76, 7.711], [4.716, 13.405, 4.328], [6.539, 4.255, 0.933], [7.738, 3.883, 11.467], [14.698, 8.889, 5.985], [5.852, 8.185, 1.528], [12.074, 4.699, 10.061], [12.048, 8.939, 9.757], [0.724, 8.781, 11.009], [3.602, 9.749, 13.435], [0.257, 12.479, 11.023], [0.043, 4.66, 13.798], [2.29, 4.512, 9.217]], "Te": [[4.517, 0.284, 6.618], [8.443, 13.26, 13.983], [11.488, 1.247, 12.816], [12.817, 11.004, 5.849], [8.643, 12.555, 5.752], [3.424, 1.295, 10.178], [11.669, 2.359, 8.42], [0.945, 10.871, 13.193], [3.119, 7.386, 11.842], [6.174, 14.361, 2.074], [9.979, 5.525, 11.698], [11.164, 12.284, 2.488], [12.038, 11.524, 13.013], [0.679, 7.266, 14.771], [8.004, 1.339, 10.052], [2.879, 12.043, 9.611], [10.083, 0.983, 1.709], [5.242, 2.877, 3.104], [14.619, 4.071, 11.042], [1.181, 3.71, 2.994], [14.309, 0.2, 10.905], [3.685, 9.983, 1.338], [2.185, 13.483, 3.014], [10.906, 14.036, 6.768], [12.464, 6.678, 7.945], [11.199, 8.07, 0.935], [5.953, 10.638, 12.113], [9.737, 7.984, 4.748], [13.36, 0.785, 4.345], [14.678, 10.335, 2.077], [5.455, 8.462, 7.965], [1.183, 7.216, 7.998], [13.121, 7.643, 11.979], [7.901, 10.344, 2.024], [6.078, 11.023, 4.89], [11.16, 13.313, 9.425], [7.847, 1.57, 5.457], [9.386, 9.562, 9.129], [0.541, 3.313, 6.841], [11.665, 4.076, 5.254], [4.576, 4.56, 6.708], [8.834, 5.245, 2.233], [7.234, 2.299, 13.875], [6.733, 12.702, 8.592], [4.229, 5.792, 0.423], [2.205, 2.935, 14.187], [13.941, 6.916, 4.081], [14.323, 10.556, 9.073], [14.172, 14.286, 0.392], [6.055, 7.237, 4.212], [12.86, 4.319, 0.93], [0.414, 13.971, 7.015], [7.357, 7.5, 14.043], [8.272, 5.486, 7.798], [5.326, 4.792, 10.513], [2.308, 10.159, 5.307], [3.368, 13.778, 13.807]]}}, "run_times": ["melt and quench on a learned NEP in LAMMPS, and an anneal on PET-MAD-S 1.6, 6 runs (100 atoms): 974 to 1,518 s each on 4 vCPUs (AMD EPYC).", "r²SCAN+rVV10 relaxation in VASP, 6 runs (100 atoms): 634 to 1,874 s each on 16 vCPUs (AMD EPYC, Intel Xeon).", "r²SCAN response to a field in VASP, 4 runs (100 atoms): 1,556 to 5,107 s each on 16 vCPUs (AMD EPYC, Intel Xeon).", "r²SCAN+rVV10 force constants in VASP, 4 runs (100 atoms): 462 to 817 s each on 16 vCPUs (AMD EPYC, Intel Xeon).", "r²SCAN+rVV10 elastic constants in VASP, 6 runs (100 atoms): 755 to 1,088 s each on 16 vCPUs (AMD EPYC, Intel Xeon).", "HSE06 levels in VASP, 4 runs (100 atoms): 130 to 222 s each on 16 vCPUs (AMD EPYC, Intel Xeon).", "r²SCAN optical spectrum in VASP, 4 runs (100 atoms): 386 to 808 s each on 16 vCPUs (AMD EPYC, Intel Xeon)."]}